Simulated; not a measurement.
{"formula": "Sr2TiSnO6", "space_group": "C2/m", "property": "Seebeck coefficient against doping and temperature", "of": {"carriers": "holes"}, "method": {"name": "Boltzmann equation at a constant relaxation time, on r²SCAN's bands with spin–orbit coupling", "program": "The DFT code and BoltzTraP2 26.3.1", "known_error": "In our only tests with gaps over 1 eV in r²SCAN, on three oxides and TiCoSb, whose gaps reach 2.2 eV, it fell short of all 14 measured coefficients, typically by a third."}, "notes": ["BoltzTraP2 interpolated the bands from 350 k-points that symmetry leaves distinct, and misses further points near the edges by about 1 meV.", "Each mass is that of one parabolic band with as many holes and the same conductivity or Seebeck coefficient.", "The values without an axis are for grains of all orientations side by side. In so low a symmetry the axes are the conductivity's principal ones, which are found anew at each doping and temperature.", "While one sign of carrier conducts, the coefficient depends on how the relaxation time changes with energy, and not on its length. The second set of values has scattering in proportion to the density of states, which in doped crystals missed measurements by more, nearly always falling short, and sometimes had the wrong sign.", "Doping only moves the Fermi level in the static crystal's bands, which is crude at 10²¹ per cm³. Phonon drag and polarons are left out, and whether the crystal can be so doped or so heated isn't calculated.", "The remaining notes are on the crystal's structure and ground state.", "In a wide-gap oxide of Ti, V, Nb, Ta, Mo or W, the gap in r²SCAN is typically 0 to 15% below the measured edge of absorption, by our tests."], "caution": "Some of these results are doubtful; see the notes after them.", "structure": {"cell": {"a": 9.726, "b": 5.62, "c": 5.651, "beta": 125.44}, "sites": [["Sr", "4i", 0.2502, 0, 0.7534], ["Ti", "2a", 0, 0, 0], ["Sn", "2d", 0, 0.5, 0.5], ["O", "4i", 0.2442, 0, 0.2974], ["O", "8j", 0.0279, 0.2447, 0.7839]], "relaxed_in": "r²SCAN", "starting_structure": "a calculated one from the Alexandria database"}, "values": {"net_doping_per_cm3": [1e+18, 1e+19, 1e+20, 1e+21], "seebeck_coefficient_microvolt_per_K": {"300 K": [694, 495, 300, 132], "600 K": [788, 589, 392, 202], "900 K": [835, 637, 439, 244]}, "seebeck_coefficient_with_scattering_by_density_of_states_microvolt_per_K": {"300 K": [638, 440, 243, 69], "600 K": [726, 528, 331, 147], "900 K": [780, 582, 384, 192]}, "seebeck_coefficient_by_axis_microvolt_per_K": {"best conducting": {"300 K": [683, 484, 288, 117], "600 K": [772, 574, 377, 188], "900 K": [823, 625, 427, 234]}, "second": {"300 K": [685, 487, 291, 122], "600 K": [775, 577, 380, 190], "900 K": [821, 622, 424, 230]}, "third": {"300 K": [881, 682, 479, 232], "600 K": [873, 674, 474, 264], "900 K": [888, 690, 491, 289]}}, "conductivity_over_relaxation_time_1e18_per_ohm_m_s": {"300 K": [0.016, 0.16, 1.6, 14], "600 K": [0.013, 0.13, 1.3, 12], "900 K": [0.011, 0.11, 1.1, 11]}, "conductivity_over_relaxation_time_by_axis_1e18_per_ohm_m_s": {"best conducting": {"300 K": [0.024, 0.24, 2.3, 20], "600 K": [0.018, 0.18, 1.7, 16], "900 K": [0.014, 0.14, 1.4, 13]}, "second": {"300 K": [0.021, 0.21, 2.1, 18], "600 K": [0.017, 0.16, 1.6, 15], "900 K": [0.013, 0.13, 1.3, 12]}, "third": {"300 K": [0.0023, 0.023, 0.26, 5.0], "600 K": [0.0056, 0.056, 0.57, 6.6], "900 K": [0.0065, 0.065, 0.65, 6.8]}}, "fermi_level_below_the_valence_band_top_eV": {"300 K": [-0.15, -0.09, -0.02, 0.06], "600 K": [-0.35, -0.23, -0.11, 0.02], "900 K": [-0.58, -0.4, -0.22, -0.03]}, "conductivity_mass_in_electron_masses": {"300 K": [1.8, 1.8, 1.8, 2.0], "600 K": [2.1, 2.1, 2.1, 2.3], "900 K": [2.5, 2.5, 2.5, 2.7]}, "seebeck_mass_in_electron_masses": {"300 K": [4.7, 4.7, 4.7, 5.1], "600 K": [4.9, 4.9, 4.9, 4.9], "900 K": [4.7, 4.7, 4.7, 4.6]}, "highest_power_factor_over_relaxation_time_1e10_W_per_m_K2_s": {"300 K": 25, "600 K": 51, "900 K": 63}, "doping_at_that_power_factor_per_cm3": {"300 K": 1e+21, "600 K": 1e+21, "900 K": 1e+21}, "seebeck_coefficient_at_that_power_factor_microvolt_per_K": {"300 K": 132, "600 K": 202, "900 K": 244}, "gap_of_these_bands_eV": 3.56}, "ground_state": {"method": "r²SCAN", "program": "dft", "energy_above_hull_meV_per_atom": 8, "magnetic_order": "none"}, "notes_on_the_results": {"notes": ["The bands have a gap of 3.56 eV, against a gap of 3.56 eV without spin–orbit coupling.", "Within 0.3 eV of their top, the valence bands have maxima at the zone-boundary point k = (1, 0, 0) (one valley), at the zone-boundary point k = (0.5, 0.5, −0.5) (2 valleys, 0.07 eV lower), at Γ (one valley, 0.12 eV lower) and at Γ (one valley, 0.21 eV lower). Here k is in the reciprocal axes of the conventional cell. Valleys with a barrier of under 15 meV between them count as one.", "The highest power factor is sought among the dopings of 10¹⁷ to 10²¹ per cm³ that give the coefficient the carriers' own sign, and leave the Fermi level within 0.5 eV of the gap. At 300, 600 and 900 K it is still rising at one of those limits."]}, "run_times": {"this_property": ["r²SCAN+SOC single point with band energies, 3 runs (10 atoms, 4×4×4 k-mesh): from 8 s (bands at 5 k-points) to 62 s (bands at 277 k-points) on 16 vCPUs (Intel Xeon), summing to 88 s.", "BoltzTraP2, band interpolation and Boltzmann transport (10 atoms, 13 bands, 350 irreducible k-points): 9 s on 4 vCPUs (AMD EPYC).", "BoltzTraP2, band interpolation and search for valleys (10 atoms, 13 bands, 350 irreducible k-points): 4 s on 4 vCPUs (AMD EPYC).", "Together these used 24 vCPU-minutes."]}}